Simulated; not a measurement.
{"formula": "YbCl2", "space_group": "Pbca", "property": "relaxed structure and ground state", "method": {"name": "r²SCAN0", "program": "our DFT code", "in_general": "The crystal is relaxed with density functional theory in our DFT code, a plane-wave PAW code, using r²SCAN0, a hybrid of r²SCAN with a quarter of exact exchange, with spin. DFT starts from a learned potential's guess (PET-MAD or PET-OMat) where that lies near the starting structure, and from the starting structure too where the guess goes far. A few collinear magnetic orders are tried wherever a moment survives, and the relaxation keeps the starting symmetry unless such an order lowers it. All this is at 0 K, for perfectly ordered crystals, without zero-point energy, spin–orbit coupling, a Hubbard U or long-range dispersion forces. Here r²SCAN relaxes each crystal first and searches its magnetic orders. r²SCAN0 then relaxes it again on a coarser k-mesh, and its energy is corrected to the usual mesh by the change that r²SCAN shows between the two. In HSE06, where we tested it, that leaves an error of about 2 meV per atom in an insulator, and up to 20 in a metal. Where both functionals give a crystal no moments and a gap of over 0.15 eV, and r²SCAN shows that the coarser mesh displaces its structure, that is corrected in the same way.", "caveats": ["Here k is in the reciprocal axes of the conventional cell. r²SCAN0 is meant for wide gaps. In our tests, those that it put under 5 eV were 0.8 eV too wide on average.", "With divalent ytterbium a hybrid's gap can depend on the code. In HSE06, on the same structures of YbS, YbSe and YbTe, VASP's gap was narrower than that of our DFT code by 12 to 17%, which is about 0.1 eV. In those DFT code is probably nearer to HSE06's own result, since its all-electron and PAW gaps differed by 1% in YbSe, though no independent code has confirmed that. YbB₆ went the other way, with a small gap in VASP and none in our DFT code."]}, "notes": ["Yb's 4f electrons are in the valence. Functionals often place such levels poorly, and we haven't tested r²SCAN0 on them."], "structure": {"cell": {"a": 6.698, "b": 13.138, "c": 6.944}, "sites": [["Yb", "8c", 0.2311, 0.1121, 0.0447], ["Cl", "8c", 0.0019, 0.0292, 0.7364], ["Cl", "8c", 0.1468, 0.7057, 0.3851]], "relaxed_in": "r²SCAN0", "starting_structure": "a calculated one from the Materials Project", "before_relaxation": {"space_group": "Pbca", "cell": {"a": 6.635, "b": 13.047, "c": 6.851}, "sites": [["Yb", "8c", 0.2323, 0.1123, 0.0446], ["Cl", "8c", 0.0001, 0.0276, 0.7378], ["Cl", "8c", 0.1372, 0.7086, 0.379]]}}, "values": {"volume_Å3_per_atom": 25.46, "density_g_per_cm3": 5.3, "formation_energy_eV_per_atom": -2.757, "band_gap_eV": 4.42, "least_direct_gap_eV": 4.42, "magnetic_order": "none"}, "notes_on_the_results": {"notes": ["Relaxed YbCl₂: space group Pbca, 24 atoms in the primitive cell, 25.46 Å³ per atom, 5.30 g/cm³", "Neighbours: Yb has 7 Cl at 2.76 to 2.90 Å. Cl1 has 4 Yb at 2.85 to 2.90 Å. Cl2 has 3 Yb (1 at 2.76, 1 at 2.79 and 1 at 2.86 Å).", "DFT ends in this structure both from the starting structure and from a learned potential's guess. Those two relaxations were in r²SCAN, from whose result r²SCAN0 went on.", "Formation energy: −2.757 eV per atom, from fcc Yb (space group Fm-3m) and Cl₂ molecules.", "Magnetism: no moments.", "r²SCAN had relaxed the crystal to 24.83 Å³ per atom.", "Band gap (r²SCAN0): 4.42 eV, direct, at Γ. The valence bands are as high at the zone-boundary point k = (0.5, 0, 0), to within 0.01 eV. On this structure r²SCAN's gap is 1.24 eV, and direct. Here k is in the reciprocal axes of the conventional cell. r²SCAN0 is meant for wide gaps. In our tests, those that it put under 5 eV were 0.8 eV too wide on average."]}, "run_times": {"this_calculation": ["Our DFT code, r²SCAN single point, 3 runs (24 atoms): from 8 s (8 k-points) to 1.7 min (18 k-points, spin-polarised) on 4 vCPUs (AMD EPYC), summing to 3.5 min.", "Our DFT code, r²SCAN single point, 2 runs (24 atoms, 64 k-points): 11 to 17 s each on 16 vCPUs (AMD EPYC).", "Our DFT code, r²SCAN relaxation, 2 runs (24 atoms, 18 k-points): 18 s (4 steps) and 36 s (7 steps) on 16 vCPUs (AMD EPYC).", "Our DFT code, r²SCAN0 relaxation (24 atoms, 8 k-points, 4 steps): 6.9 min on 16 vCPUs (AMD EPYC).", "Our DFT code, r²SCAN single point with band energies, 2 runs (24 atoms, 18 k-points): 38 s (bands at 28 k-points) and 45 s (bands at 54 k-points) on 16 vCPUs (Intel Xeon).", "Our DFT code, r²SCAN0 single point with band energies (24 atoms, 24 k-points, bands at 1 k-point): 2.3 min on 32 vCPUs (AMD EPYC).", "Together these used 4.0 vCPU-hours."]}}